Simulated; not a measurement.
{"formula": "C8H11N5", "space_group": "P-1", "property": "spin–orbit splittings at the band edges", "method": {"name": "r²SCAN with spin–orbit coupling", "program": "dft", "known_error": "In our tests on 11 semiconductors with no atom heavier than tellurium, r²SCAN's split-off energies were typically 5% under the measured ones (in Carrier and Wei, arXiv:cond-mat/0403409), while its gaps are usually too narrow, and its spin splittings have had only one test against measurement (Sakano et al., arXiv:1205.3005)."}, "notes": ["The bands, and so the gap, were made self-consistent with spin–orbit coupling, with no atom moved.", "The crystal has an inversion, which with time reversal keeps every level twofold, so no band's spins are split.", "Coordinates of k are in the reciprocal axes of the conventional cell.", "The remaining notes are on the crystal's structure and ground state.", "r²SCAN makes azides too stable beside N₂. So an azide can seem stable though the real one would release energy by giving off N₂.", "In a crystal of molecules, the gap in r²SCAN+rVV10 was typically 35 to 45% narrower than by G₀W₀ in our tests."], "structure": {"cell": {"a": 6.808, "b": 8.195, "c": 8.423, "alpha": 69.37, "beta": 88.05, "gamma": 80.8}, "sites": [["C", "2i", 0.1161, 0.1871, 0.5108], ["C", "2i", 0.1226, 0.3594, 0.3845], ["C", "2i", 0.1278, 0.5049, 0.2822], ["C", "2i", 0.1382, 0.6796, 0.1618], ["C", "2i", 0.2549, 0.5331, 0.9528], ["C", "2i", 0.2841, 0.8155, 0.8757], ["C", "2i", 0.3485, 0.759, 0.7461], ["C", "2i", 0.377, 0.4692, 0.6984], ["H", "2i", 0.035, 0.8267, 0.4431], ["H", "2i", -0.0094, 0.7601, 0.1282], ["H", "2i", 0.167, 0.084, 0.4575], ["H", "2i", 0.2171, 0.1642, 0.6174], ["H", "2i", 0.2302, 0.7478, 0.2139], ["H", "2i", 0.2289, 0.3999, 0.0251], ["H", "2i", 0.2618, 0.5005, 0.6008], ["H", "2i", 0.2787, 0.9406, 0.8931], ["H", "2i", 0.3854, 0.3323, 0.7824], ["H", "2i", 0.4059, 0.8268, 0.6235], ["H", "2i", 0.5196, 0.4912, 0.6397], ["N", "2i", 0.227, 0.6729, 1.0021], ["N", "2i", 0.2565, 0.1237, 0.0629], ["N", "2i", 0.3233, 0.0176, 0.1921], ["N", "2i", 0.3294, 0.5834, 0.7976], ["N", "2i", 0.3901, 0.91, 0.3205]], "relaxed_in": "r²SCAN+rVV10", "starting_structure": "a measured one from the Crystallography Open Database"}, "values": {"r²SCAN_gap_without_the_coupling_eV": 3.39, "r²SCAN_gap_with_the_coupling_eV": 3.39, "valence_top_at": "near k = (0.08, 0.29, −0.37)", "conduction_bottom_at": "near k = (−0.15, 0.17, 0.19)", "valence_spin_splitting_meV": 0, "valence_spin_splitting_coefficient_α_eV_Å": 0, "conduction_spin_splitting_meV": 0, "conduction_spin_splitting_coefficient_α_eV_Å": 0}, "ground_state": {"method": "r²SCAN+rVV10", "program": "dft", "energy_above_hull_meV_per_atom": 334, "magnetic_order": "none"}, "notes_on_the_results": {"notes": ["Without the coupling, neither edge is a threefold level that lies clear of the other bands, so no split-off energy is given.", "The remaining notes are on the crystal's structure and ground state.", "Its volume ends 6% smaller than in the measured structure from which it began. The calculation leaves out thermal and zero-point expansion."]}, "run_times": {"this_property": ["r²SCAN single point, 2 runs (48 atoms): 6 s (24 k-points) and 13 s (96 k-points) on 16 vCPUs (AMD EPYC).", "r²SCAN single point with band energies, 2 runs (48 atoms, 24 k-points): 13 s (bands at 47 k-points) and 17 s (bands at 108 k-points) on 16 vCPUs (AMD EPYC).", "r²SCAN+SOC single point with band energies (48 atoms, 24 k-points, with a search for the band edges over many further k-points): 24 s on 16 vCPUs (AMD EPYC).", "Together these used 19 vCPU-minutes."]}}